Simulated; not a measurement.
{"formula": "WPd6Al", "space_group": "P4/mmm", "property": "a calculation that gave no result", "of": {"calculation": "the spins' linear response", "settings": {"transition": "Curie", "functional": "r2SCAN"}}, "method": {"name": "the spins' linear response, for the crystal as relaxed in r²SCAN", "program": "dft"}, "caution": "The crystal's structure or ground state is in some doubt; see the notes after the results.", "structure": {"cell": {"a": 3.881, "c": 7.803}, "sites": [["W", "1a", 0, 0, 0], ["Pd", "1c", 0.5, 0.5, 0], ["Pd", "1d", 0.5, 0.5, 0.5], ["Pd", "4i", 0, 0.5, 0.2461], ["Al", "1b", 0, 0, 0.5]], "relaxed_in": "r²SCAN", "starting_structure": "a calculated one from the Alexandria database"}, "ground_state": {"method": "r²SCAN", "program": "dft", "energy_above_hull_meV_per_atom": 73, "magnetic_order": "ferromagnetic", "kind_of_order_is_decided_in_this_method": false}, "notes_on_the_results": {"notes": ["The calculation in r²SCAN gave no ordering temperature. In this calculation the moments die, so there is nothing to couple.", "The remaining notes are on the crystal's structure and ground state.", "The magnetic order is undecided, since the lowest states are too close to rank with confidence. DFT often gives a metal weak moments that the real one lacks, so this one's may not be real.", "The moments vanish in a run with spin–orbit coupling, so the magnetic order that is given may exist only without it."]}, "run_times": {"this_calculation": ["r²SCAN single point (8 atoms, 128 k-points, spin-polarised, light settings): 20 s on 4 vCPUs (Intel Xeon)."]}}